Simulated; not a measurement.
{"material": "Hf0.5Zr0.5O2 with Ag on 6.25% of the cation sites and compensating vacancies on 4.69% of the O sites, stress-free", "series": ["Hf0.5Zr0.5O2 with 2 X on cation sites and 3 anion vacancies, in a cell of 32 formula units, stress-free: the element X changes", "Fluorite oxides with 2 Ag on cation sites and 3 anion vacancies, in a cell of 32 formula units, stress-free: the host changes"], "method": "Plane-wave PAW DFT in our DFT code, with static nuclei, in a neutral periodic cell of 32 formula units, Hf15Zr15Ag2O61. Structures were searched with the learned potential PET-MAD, which also proposed the steps, and relaxed on r²SCAN+rVV10's forces at the k-point (¼, ¼, ¼). Values in r²SCAN, PBEsol and LDA are each relaxed again in that functional, on its own lattice, and HSE06's are single points on the r²SCAN+rVV10 structures. Energies, gaps and charges are taken on four k-points that include Γ, after a search for lower electronic states, which also tries spin in the main method, and in the others if the gap is narrow. A gap is between the last filled and the first empty level there, a defect's included. The smooth cutoff is centred at 570 eV, or 510 eV in HSE06. The cell's edges are free and its angles held. The polar phase's long axis is a, its polar and spacer layers alternate along b, and its polar axis is c. Space groups are those of the pure oxides. The starting state was tested for a plateau by relaxing its atoms further, towards 0.001 eV/Å, and then its cell if they moved, and any fall of over 0.5 meV per formula unit was kept. The reversed states and any minimum on a route weren't tested so. The cations are in one fixed quasi-random arrangement. Coordinations are Hoppe's effective ones, with their weighted bond lengths. The dopants' and vacancies' sites aren't searched again in the reversed state, so it can differ in energy. Uniform reversal is a climbing elastic band on which the rows of anions along c are held in step, as is the ions' net shift along a and b. The atoms are otherwise free. A barrier is its top over the starting state. That top wasn't tested for a second unstable direction, so a lower way may lie beside it. The polarisation is half the charge that a reversal moves along c, by Berry phases. Those phases, and the images' and the reversed state's energies, are at (¼, ¼, ¼). The steepest slope is the field along c at which the band's own path would run downhill throughout. Nothing is relaxed in a field, so it only estimates the intrinsic coercive field. Real films switch by nuclei and moving walls, at lower fields. The free path holds no atoms, and its barrier depends on the cell's size. It was searched with PET-MAD, on which its way between the saddles rests. The other methods have only the saddle that is highest in the main one.", "known_errors": ["The checks against measurements give mean differences, for r²SCAN+rVV10 unless another method is named. Our marks were set beforehand. A value's is in brackets, and changes between compositions or stresses have to be within 50% of their size, with 80% going the right way.", "The polarisation by the tetragonal route, against spontaneous ones inferred from Y-doped HfO2 films: 12% off on 3 values (mark 20%). This met our marks.", "That polarisation, against √3 times the remanent one of (111) HfO2 films with Ce, Y or Zr: 2.1 times as large on 5 values (mark 20%); the changes are 46% off; 2 of 2 go the right way. This missed our marks. A remanent value counts only the part of a film that is polar and switches.", "The steepest slope of a uniform reversal's energy against its polarisation, on the route where it's least, against the coercive fields along c of (111) HfO2 films with Ce, Y or Zr: 7.7 times as large on 5 values (mark 50%). This missed our marks. Films switch by nuclei and moving walls.", "Barriers have no measured values. Other dopants weren't checked, nor the effects of vacancies or strain.", "VASP's r²SCAN+rVV10 differs by 4% on 22 barriers (of 74 meV per formula unit on average).", "In undoped crystals, on 24 barriers (of 106 meV per formula unit on average), the differences from the RPA are 5% for r²SCAN+rVV10, 7% for r²SCAN, 5% for PBEsol, 9% for LDA and 12% for HSE06.", "The free path is searched twice, the second time harder, and the lower sound one is kept. ", "Our DFT code warns that the Berry phases' mesh is coarse, but 2×2×4 k-points changed 15 polarisations by 0.3% at most.", "Another quasi-random arrangement of the dopants changed 48 uniform barriers by 11% on average, and 37 meV per formula unit at most."], "doubts": ["Some of these results are doubtful; see the notes after them."], "starting_state": {"r²SCAN+rVV10": {"a_b_c_A": [5.23, 5.048, 5.101], "volume_per_cation_site_A3": 33.67, "by_element": {"Ag": {"coordination": 4.6, "bond_A": 2.375, "bader_charge_e": 0.64}, "Hf": {"coordination": 6.5, "bond_A": 2.117, "bader_charge_e": 2.72}, "Zr": {"coordination": 6.5, "bond_A": 2.139, "bader_charge_e": 2.68}, "O": {"coordination": 3.3, "bond_A": 2.13, "bader_charge_e": -1.35}}, "mean_anion_shifts_from_fluorite_A": {"tetragonal_along_a": 0.312, "polar_along_c": 0.225, "antipolar_along_c": 0.219}}, "gap_eV": {"r²SCAN+rVV10": 2.85, "HSE06": 3.98}}, "uniform_reversal": {"by the tetragonal structure": {"motion": "The threefold oxygens go back through their fluorite sites, and the same layers end polar.", "barrier_meV_per_formula_unit": {"r²SCAN+rVV10": 17.1, "r²SCAN": 15.6, "PBEsol": 18.3, "HSE06": 12.7}, "polarisation_uC_per_cm2": {"r²SCAN+rVV10": 35.2, "r²SCAN": 33.3, "PBEsol": 37.9}, "steepest_slope_as_a_field_there_and_back_MV_per_cm": {"r²SCAN+rVV10": [8.6, 20.8], "r²SCAN": [8.6, 18.8], "PBEsol": [8.9, 19.4]}, "reversed_state's_energy_meV_per_formula_unit": {"r²SCAN+rVV10": 15.4, "r²SCAN": 13.1, "PBEsol": 13.3}, "r²SCAN+rVV10": {"tetragonal_minimum": "a distorted one, in which only 32% of the Hf and Zr that could have eight bonds keep them", "note": "A structure on the way lies below both polar states, so they're only metastable against it.", "anions'_mean_travel_against_the_cations_A": 0.383, "effective_charge_of_an_anion_over_that_travel_e": -2.03, "images": {"charge_switched_uC_per_cm2": [0.0, 4.5, 9.0, 13.1, 19.9, 25.0, 27.5, 33.5, 41.0, 49.8, 58.4, 64.8, 70.5], "energy_meV_per_formula_unit": [0.0, 5.1, 12.8, 15.7, 5.8, -13.3, -22.5, -15.9, -3.7, 7.6, 14.1, 17.1, 15.4], "largest_force_left_eV_per_A": 0.04}}, "top": {"r²SCAN+rVV10": {"a_b_c_A": [5.223, 5.076, 5.092], "volume_per_cation_site_A3": 33.75, "by_element": {"Ag": {"coordination": 5.1, "bond_A": 2.398, "bader_charge_e": 0.64}, "Hf": {"coordination": 6.3, "bond_A": 2.113, "bader_charge_e": 2.72}, "Zr": {"coordination": 6.4, "bond_A": 2.138, "bader_charge_e": 2.69}, "O": {"coordination": 3.3, "bond_A": 2.129, "bader_charge_e": -1.35}}, "mean_anion_shifts_from_fluorite_A": {"tetragonal_along_a": 0.278, "polar_along_c": -0.122, "antipolar_along_c": -0.137}}, "gap_eV": {"r²SCAN+rVV10": 2.98, "HSE06": 4.15}}}, "with the layers changing roles": {"motion": "The spacer layers turn polar as the polar ones turn into spacers. Halfway is the Pbcn structure, or the tetragonal one where the antipolar shift vanishes.", "no_band_to_a_reversed_state": "In r²SCAN+rVV10 the reversed state relaxed to a structure nearer to the tetragonal phase. It ended 0.38 Å rms from the pure tetragonal phase, with 4 atoms over 0.7 Å from its sites, and 18% of the way to the polar phase."}, "across the cation planes": {"motion": "The threefold oxygens go on through a plane of cations, by the Pbcm structure. That moves charge the opposite way to the other two routes.", "barrier_meV_per_formula_unit": {"r²SCAN+rVV10": 171.6, "r²SCAN": 178.1, "PBEsol": 166.9, "LDA": 170.3, "HSE06": 191.4}, "polarisation_uC_per_cm2": {"r²SCAN+rVV10": 65.9, "r²SCAN": 66.4, "PBEsol": 65.3, "LDA": 66.1}, "steepest_slope_as_a_field_there_and_back_MV_per_cm": {"r²SCAN+rVV10": [20.8, 17.0], "r²SCAN": [22.3, 17.3], "PBEsol": [21.9, 17.3], "LDA": [21.9, 17.4]}, "reversed_state's_energy_meV_per_formula_unit": {"r²SCAN+rVV10": 19.2, "r²SCAN": 21.4, "PBEsol": 18.3, "LDA": 17.2}, "r²SCAN+rVV10": {"anions'_mean_travel_against_the_cations_A": 0.734, "effective_charge_of_an_anion_over_that_travel_e": -1.98, "images": {"charge_switched_uC_per_cm2": [0.0, 7.8, 18.0, 31.6, 48.2, 66.6, 83.0, 98.7, 112.9, 123.8, 131.8], "energy_meV_per_formula_unit": [0.0, 7.7, 40.5, 99.2, 151.8, 171.6, 156.3, 113.8, 63.9, 30.6, 19.2], "largest_force_left_eV_per_A": 0.06}}, "top": {"r²SCAN+rVV10": {"a_b_c_A": [5.273, 4.986, 5.063], "volume_per_cation_site_A3": 33.28, "by_element": {"Ag": {"coordination": 4.2, "bond_A": 2.354, "bader_charge_e": 0.64}, "Hf": {"coordination": 6.0, "bond_A": 2.105, "bader_charge_e": 2.71}, "Zr": {"coordination": 6.0, "bond_A": 2.12, "bader_charge_e": 2.67}, "O": {"coordination": 3.1, "bond_A": 2.108, "bader_charge_e": -1.34}}, "mean_anion_shifts_from_fluorite_A": {"tetragonal_along_a": 0.327, "polar_along_c": 0.594, "antipolar_along_c": 0.586}}, "gap_eV": {"r²SCAN+rVV10": 2.71, "HSE06": 3.78}}}}, "easiest_uniform_route": {"r²SCAN+rVV10": "by the tetragonal structure", "r²SCAN": "by the tetragonal structure", "PBEsol": "by the tetragonal structure", "HSE06": "by the tetragonal structure"}, "lowest_free_path_found": {"search": "PET-MAD relaxed 8 paths, towards 2 reversed states. The one that was kept, by its r²SCAN+rVV10 top, began as the route by the tetragonal structure, taken as a moving front. It has 1 high summit in PET-MAD, of which r²SCAN+rVV10 refined 1.", "barrier_meV_per_formula_unit": {"r²SCAN+rVV10": 15.6, "r²SCAN": 13.7, "PBEsol": 14.2, "LDA": 14.1, "HSE06": 11.0}, "note": "Its rows of oxygen are in step at its top, as at a saddle of uniform reversal, though a single atom can lead the motion there.", "PET-MAD": {"deepest_well_on_the_way_under_both_polar_states_meV_per_formula_unit": 15}, "r²SCAN+rVV10": {"barrier_eV_per_cell": 0.5, "rows_of_oxygen_at_the_top": {"under a fifth of the way": 0, "on their way": 0, "over four fifths of the way": 8}}, "top": {"r²SCAN+rVV10": {"a_b_c_A": [5.23, 5.072, 5.093], "volume_per_cation_site_A3": 33.78, "by_element": {"Ag": {"coordination": 5.0, "bond_A": 2.392, "bader_charge_e": 0.64}, "Hf": {"coordination": 6.4, "bond_A": 2.115, "bader_charge_e": 2.72}, "Zr": {"coordination": 6.4, "bond_A": 2.137, "bader_charge_e": 2.69}, "O": {"coordination": 3.3, "bond_A": 2.13, "bader_charge_e": -1.35}}, "mean_anion_shifts_from_fluorite_A": {"tetragonal_along_a": 0.284, "polar_along_c": -0.136, "antipolar_along_c": -0.157}}, "gap_eV": {"r²SCAN+rVV10": 2.94, "HSE06": 4.1}}}, "changes": {"from": "Hf0.5Zr0.5O2, stress-free", "the barrier to uniform reversal by the tetragonal structure, in meV per formula unit": {"r²SCAN+rVV10": -45.1, "r²SCAN": -45.5, "PBEsol": -40.9, "HSE06": -46.7, "methods_agree_on_the_sign": "yes among these, but there is no value in LDA"}, "the barrier to uniform reversal across the cation planes, in meV per formula unit": {"r²SCAN+rVV10": 23.4, "r²SCAN": 16.3, "PBEsol": 14.5, "LDA": 22.0, "HSE06": 9.9, "methods_agree_on_the_sign": "yes"}, "the barrier on the lowest free path found, in meV per formula unit": {"r²SCAN+rVV10": -41.2, "r²SCAN": -47.7, "PBEsol": -42.1, "LDA": -41.8, "methods_agree_on_the_sign": "yes", "note": "The two paths lead to different reversed states, by different routes, which the methods can rank differently. The two paths differ in kind, as only one has its rows in step at its top."}, "the polarisation that reverses by the tetragonal structure, in μC/cm²": {"r²SCAN+rVV10": -18.6, "r²SCAN": -18.7, "PBEsol": -16.6, "methods_agree_on_the_sign": "yes among these, but there is no value in LDA"}, "the polarisation that reverses across the cation planes, in μC/cm²": {"r²SCAN+rVV10": -1.4, "r²SCAN": -2.1, "PBEsol": -1.7, "LDA": -0.6, "methods_agree_on_the_sign": "yes"}}, "r²SCAN+rVV10_structure_at_the_top_by_the_tetragonal_structure": {"cell_A": [[10.447, 0.0, 0.0], [0.0, 10.153, 0.0], [0.0, 0.0, 10.183]], "fractional_positions": {"Ag": "0.9872 0.9752 0.0174; 0.2532 0.4902 0.2408", "Hf": "0.9899 0.0159 0.5380; 0.0096 0.2492 0.7831; 0.9941 0.4904 0.5064; 0.9896 0.7470 0.2861; 0.2324 0.2548 0.5253; 0.2346 0.7492 0.5038; 0.5073 0.2454 0.2829; 0.5038 0.2583 0.7717; 0.5052 0.5209 0.0157; 0.4856 0.5065 0.5143; 0.5105 0.7402 0.2800; 0.7496 0.0272 0.7751; 0.7296 0.2459 0.0289; 0.7364 0.2515 0.5256; 0.7412 0.7546 0.0340", "Zr": "0.0092 0.2403 0.2731; 0.9865 0.5186 0.0269; 0.0269 0.7345 0.7594; 0.2585 0.0164 0.2792; 0.2600 0.0024 0.7703; 0.2234 0.2276 0.0162; 0.2647 0.5031 0.7769; 0.2526 0.7461 0.0154; 0.4832 0.0110 0.0276; 0.4863 0.0060 0.5258; 0.5163 0.7484 0.7635; 0.7595 0.0154 0.2796; 0.7534 0.5047 0.2713; 0.7693 0.5145 0.7712; 0.7591 0.7624 0.5301", "O": "0.1319 0.1185 0.1563; 0.1082 0.1104 0.4022; 0.1397 0.1204 0.6497; 0.1072 0.1121 0.8966; 0.0895 0.3680 0.1148; 0.1414 0.3619 0.3907; 0.0804 0.3623 0.6295; 0.1707 0.3470 0.8641; 0.1098 0.6862 0.1305; 0.0945 0.6310 0.4059; 0.1590 0.6245 0.6474; 0.1219 0.6039 0.8932; 0.1585 0.8582 0.3451; 0.0955 0.8652 0.6144; 0.1569 0.8561 0.8702; 0.3796 0.1562 0.1496; 0.3577 0.1422 0.4072; 0.3927 0.1298 0.6563; 0.3526 0.1298 0.8989; 0.4135 0.3890 0.3726; 0.3384 0.3849 0.6284; 0.4108 0.3907 0.8911; 0.3931 0.6352 0.1385; 0.3735 0.6557 0.4069; 0.4074 0.6238 0.6564; 0.3704 0.6360 0.8945; 0.3114 0.9129 0.1063; 0.4181 0.9068 0.3559; 0.3419 0.8845 0.6151; 0.4209 0.8920 0.8672; 0.6282 0.1100 0.1495; 0.6103 0.1111 0.4015; 0.6375 0.1275 0.6501; 0.5973 0.1278 0.8988; 0.5629 0.3602 0.1208; 0.6695 0.3443 0.3602; 0.5819 0.3627 0.6150; 0.6649 0.3689 0.8649; 0.6384 0.6196 0.1432; 0.6087 0.6005 0.3887; 0.6571 0.6304 0.6433; 0.6212 0.6280 0.8934; 0.5739 0.8544 0.1155; 0.6654 0.8504 0.3691; 0.6019 0.8751 0.6275; 0.6916 0.8774 0.8857; 0.8639 0.1601 0.1603; 0.8622 0.1369 0.4066; 0.8871 0.1463 0.6501; 0.8482 0.1528 0.8925; 0.8182 0.4112 0.0932; 0.9102 0.3996 0.3494; 0.8286 0.4043 0.6052; 0.9263 0.4159 0.8570; 0.8811 0.6339 0.1557; 0.8516 0.6369 0.3978; 0.9080 0.6327 0.6401; 0.8728 0.6663 0.8980; 0.8490 0.8814 0.1479; 0.9047 0.8897 0.4049; 0.8573 0.8921 0.6656"}}, "notes_on_the_results": {"doubts": ["In LDA, the reversed state of the route by the tetragonal structure relaxed to a structure nearer to the tetragonal phase. It ended 0.37 Å rms from the pure tetragonal phase, with 4 atoms over 0.7 Å from its sites, and 18% of the way to the antipolar phase.", "In r²SCAN+rVV10 the band by the tetragonal structure passes through a structure 22 meV per formula unit below both polar states. The barrier that is given counts from the start, and the climb out of that structure is larger."]}, "run_times": ["tighter r²SCAN+rVV10 relaxations of the phases in our DFT code, 12 runs (93 atoms): 57 to 243 s each on 8 vCPUs (AMD EPYC 9755).", "one route's r²SCAN+rVV10 relaxations and elastic bands in our DFT code, with starts and steps from PET-MAD, 4 runs (93 atoms): 549 to 1,242 s each on 8 vCPUs (AMD EPYC 9755).", "a search for paths with PET-MAD, and its r²SCAN+rVV10 saddles in our DFT code, 2 runs (93 atoms): 520 to 1,270 s each on 16 vCPUs (AMD EPYC 9755, Intel Xeon 6975P-C).", "r²SCAN+rVV10 single points in our DFT code, with a search for lower electronic states and Bader charges (93 atoms): 1,566 s on 8 vCPUs (AMD EPYC 9755).", "the phases, bands and saddle relaxed again in r²SCAN, in our DFT code, with steps from PET-MAD (93 atoms): 1,704 s on 8 vCPUs (AMD EPYC 9755).", "tighter r²SCAN relaxations of the phases in our DFT code (93 atoms): 337 s on 8 vCPUs (AMD EPYC 9755).", "r²SCAN single points in our DFT code, with a search for lower electronic states (93 atoms): 881 s on 8 vCPUs (AMD EPYC 9755).", "the phases, bands and saddle relaxed again in PBEsol, in our DFT code, with steps from PET-MAD (93 atoms): 1,544 s on 8 vCPUs (AMD EPYC 9755).", "tighter PBEsol relaxations of the phases in our DFT code (93 atoms): 162 s on 8 vCPUs (AMD EPYC 9755).", "PBEsol single points in our DFT code, with a search for lower electronic states (93 atoms): 161 s on 8 vCPUs (AMD EPYC 9755).", "the phases, bands and saddle relaxed again in LDA, in our DFT code, with steps from PET-MAD (93 atoms): 911 s on 8 vCPUs (AMD EPYC 9755).", "tighter LDA relaxations of the phases in our DFT code (93 atoms): 220 s on 8 vCPUs (AMD EPYC 9755).", "LDA single points in our DFT code, with a search for lower electronic states (93 atoms): 135 s on 8 vCPUs (AMD EPYC 9755).", "HSE06 single points in our DFT code, with a search for lower electronic states, 2 runs (93 atoms): 21 to 69 s each on one H100.", "r²SCAN+rVV10 single points in our DFT code, with a search for lower electronic states and Berry phases (93 atoms): 1,506 s on 8 vCPUs (AMD EPYC 9755).", "r²SCAN single points in our DFT code, with a search for lower electronic states and Berry phases (93 atoms): 1,345 s on 8 vCPUs (AMD EPYC 9755).", "PBEsol single points in our DFT code, with a search for lower electronic states and Berry phases (93 atoms): 361 s on 8 vCPUs (AMD EPYC 9755).", "LDA single points in our DFT code, with a search for lower electronic states and Berry phases (93 atoms): 145 s on 8 vCPUs (AMD EPYC 9755).", "r²SCAN+rVV10 single points in our DFT code, with a search for lower electronic states, 2 runs (93 atoms): 249 to 285 s each on 8 vCPUs (AMD EPYC 9755)."]}